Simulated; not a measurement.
{"formula": "ZrIrPdZn", "space_group": "I-4m2", "property": "plasma frequency and Fermi velocity", "method": {"name": "r²SCAN", "program": "The DFT code and BoltzTraP2 26.3.1", "known_error": "In our tests on 28 metals, its plasma frequencies missed the measured ones by 13% in the median and were mostly too high, most of all in the magnets Fe and FeSn, at 1.7 and 2.6 times the measured."}, "notes": ["BoltzTraP2 interpolated the bands from 301 irreducible k-points. The sums over the Fermi surface are at 300 K, without spin–orbit coupling. The plasma frequency is Drude's, unscreened. All electrons are taken to have one mean free path λ, which isn't calculated. Correlations that make electrons heavier are left out."], "structure": {"cell": {"a": 4.175, "c": 7.272}, "sites": [["Zr", "2a", 0, 0, 0], ["Ir", "2c", 0, 0.5, 0.25], ["Pd", "2d", 0, 0.5, 0.75], ["Zn", "2b", 0, 0, 0.5]], "relaxed_in": "r²SCAN", "starting_structure": "a calculated one from the Alexandria database"}, "values": {"plasma_frequency_eV": 4.83, "rms_fermi_velocity_1e5_m_per_s": 7.04, "resistivity_times_mean_free_path_1e-16_ohm_m2": 15.0, "lowest_plasma_frequency_eV": 2.57, "highest_plasma_frequency_eV": 7.53, "resistivity_times_mean_free_path_along_best_axis_1e-16_ohm_m2": 6.21, "resistivity_times_mean_free_path_along_worst_axis_1e-16_ohm_m2": 51.8}, "ground_state": {"method": "r²SCAN", "program": "dft", "energy_above_hull_meV_per_atom": 50, "magnetic_order": "none"}, "notes_on_the_results": {"notes": ["The plasma frequency is 2.57 eV in the ab plane and 7.53 along c, with a root mean square of 4.83. On their own k-mesh, these sums have 0.29 states per eV and atom at the Fermi level.", "The resistivity times λ is 51.8 × 10⁻¹⁶ Ω m² in the ab plane and 6.21 along c, with a harmonic mean of 15.0."]}, "run_times": {"this_property": ["r²SCAN single point with band energies, 3 runs (4 atoms, 800 k-points): from 10 s (bands at 114 k-points) to 17 s (bands at 320 k-points) on 4 vCPUs, summing to 43 s.", "BoltzTraP2, band interpolation and Boltzmann transport, 2 runs (4 atoms, 4 bands): 8 s (114 irreducible k-points) and 9 s (301 irreducible k-points) on 4 vCPUs (AMD EPYC).", "Together these used 4.0 vCPU-minutes."]}}